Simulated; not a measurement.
{"formula": "LaSe2", "space_group": "P4/nmm", "property": "optical response and colour of a metal", "method": {"name": "r²SCAN+rVV10", "program": "dft", "known_error": "In our tests on 21 metals, its reflectance near 633 nm missed the measured one by 4 percentage points in the median, but by 19 to 28 in copper, TiN and AuAl₂, and in an earlier test by 38 in VN."}, "notes": ["The spectrum is that of independent particles, without local fields or spin–orbit coupling. The free electrons' damping isn't calculated, but taken as 0.1 eV. The transitions between bands are smeared by 0.1 eV, and their lifetimes, which would smooth peaks and dips, are left out.", "A reflectance is a flat surface's at normal incidence, and the colour is that of its mirror reflection in daylight. They and ε are means over polarisations. The film is free-standing and has that mean ε, and the sunlight is AM1.5G. The sphere is far smaller than the wavelength, and a value for a range is a mean over photon energy. The dip is the lowest clear local minimum from 390 to 750 nm, and its place is only rough.", "r²SCAN+rVV10 misplaces the f levels of La, so the transitions from or to them are unreliable.", "The lowest plasmon is taken as the first energy at which ε₁ rises through zero with an ε₂ under 2, or under 5 if that zero is sharp. The strongest peak of energy loss can lie far higher.", "The remaining notes are on the crystal's structure and ground state.", "A real form can lie above another if it is made at high pressure or temperature. DFT can also misrank two forms, as r²SCAN puts rutile above anatase, and hcp Co above bcc."], "caution": "The crystal's structure or ground state is in some doubt; see the notes after the results.", "structure": {"origin_choice": 2, "cell": {"a": 4.213, "c": 8.636}, "sites": [["La", "2c", 0.25, 0.25, 0.2754], ["Se", "2a", 0.75, 0.25, 0], ["Se", "2c", 0.25, 0.25, 0.6345]], "relaxed_in": "r²SCAN+rVV10", "starting_structure": "a calculated one from the Materials Project"}, "values": {"unscreened_plasma_energy_of_free_electrons_eV": 4.97, "least_unscreened_plasma_energy_over_polarisations_eV": 0.17, "polarisation_of_plasmon_and_onset": "across c", "lowest_plasmon_eV": 2.12, "interband_onset_eV": null, "width_of_clear_window_above_plasmon_eV": 0.0, "reflectance_percent": {"450 nm": 21, "550 nm": 16, "633 nm": 41, "650 nm": 47}, "permittivity_at_633_nm": {"ε1": 2.4, "ε2": 1.3}, "dip_in_reflectance": {"wavelength_nm": 520, "reflectance_percent": 15}, "interband_ε2": {"0.5 eV": 1.1, "0.75 eV": 0.44, "1 eV": 0.5, "1.25 eV": 0.6, "1.5 eV": 0.72, "2 eV": 1.1, "3 eV": 3.3, "5 eV": 9.4}, "colour_CIELAB": {"L*": 53, "a*": 24, "b*": 0, "C*": 24}, "sunlight_absorbed_by_an_opaque_piece_percent": 51, "daylight_through_a_10_nm_film_percent": 81, "width_of_hyperbolic_range_eV": 1.65, "absorption_of_a_small_sphere_in_water_um2_per_um3": {"400 to 700 nm": 19, "700 to 1350 nm": 10}, "mean_interband_ε2_from_800_to_2500_nm": 0.59}, "ground_state": {"method": "r²SCAN+rVV10", "program": "dft", "energy_above_hull_meV_per_atom": 35, "magnetic_order": "none"}, "notes_on_the_results": {"notes": ["The free electrons' plasma energy is 4.97 eV (6.1 across c and 0.2 along c). The plasmon is given for light polarised across c, where the crystal conducts best. With the transitions between bands, the lowest plasmon lies at 2.12 eV, where that polarisation's ε₁ rises through zero and ε₂, with the free electrons' part, is 1.7. By axis, the lowest plasmons are: 2.12 eV across c and none under 8 eV along c.", "Up to 8 eV, the mean ε₂ of the transitions between bands has local peaks of 9.6 at 4.2 eV, 11 at 5.6 eV and 10 at 6.5 eV. For light polarised across c, the ε₂ of the transitions between bands is already over 1 at 0.3 eV, the lowest energy that is looked at, so no onset is given. But it falls under 1 higher up. Counting only energies below 5 eV, it stays there longest from 0.59 eV, and that stretch ends at 1.64 eV. It is over 1 at the plasmon, so no clear window, in which it would stay under 1, opens there.", "At 633 nm, by axis, ε is −1.6 + 1.6i across c and 10 + 0.71i along c. Depending on the polarisation, it reflects 47% across c and 28% along c, a contrast of 19 points.", "Between 0.5 and 5 eV, a small sphere of it in water absorbs with its most prominent peak at 1.81 eV, where its cross-section for each volume is 76 μm² per μm³ and ε is −3.4 + 1.7i for the polarisation that absorbs most. The sphere's plasmon needs ε₁ near −3.5 and a small ε₂.", "From 0.3 eV, the lowest energy that is looked at, to 1.95 eV the crystal is hyperbolic: ε₁ is negative for one polarisation and positive for another, and in both larger in size than ε₂. The loss matters least at 0.99 eV, where ε is −31 + 4.3i across c and 8.8 + 0.36i along c. Its upper end is set by the negative ε₁, and just beyond it ε is −1.6 + 1.6i across c.", "The remaining notes are on the crystal's structure and ground state.", "The crystal lies 35 meV per atom above another structure of this formula, one from the Materials Project in space group P2_1/c."]}, "run_times": {"this_property": ["r²SCAN+rVV10 single point with independent-particle optics (6 atoms, 384 k-points, 67 empty bands): 16 min on 4 vCPUs (AMD EPYC)."]}}